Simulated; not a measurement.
{"material": "amorphous SiO₂/largely crystalline HfO₂ with an oxide layer of Tm, at 3.6×10¹⁴ cations/cm²", "family": "thinner and thicker dipole layers between amorphous silica and largely crystalline hafnia", "design": {"dopant": "Tm", "codopant": null, "share": 50, "cations": 4}, "added_cations_1e14_per_cm2": {"Tm": 3.63}, "method": "Learned potentials made this structure. NEP89 quenched the two films, and PET-MAD relaxed them, and then, with every mass set to 25 u, melted the middle of the stack at 5000 K, held it at 3200 K for 4.5 ps, cooled it to 1400 K in 9 ps and then to 100 K, and relaxed it. r²SCAN in our DFT code at 500 eV (PAW, Γ point, dipole correction) then relaxed it for up to 12 steps, towards 0.12 eV/Å. Atoms tagged 0 stayed where the potentials put them, and those tagged 2 moved as one body. The undoped stacks' and crystalline oxides' values were calculated beforehand in our DFT code, with the same PAW files. A threshold shift is the vacuum step of a blank, which is the same stack with a layer of HfO₂, less this stack's. The learned potential is poor for open 4f shells, so it melted Lu in place of Tm, and only the DFT relaxation tells the two apart. There Tm is trivalent, with its 4f electrons held in the core, so their levels are left out of the gap. The blank's layer has as many cations as this one. What HSE06 adds to the blank is taken from a blank with eight. No cell was tested for whether bonds still join the silica to the hafnia.", "check_against_measurements": "At this dose the method failed its check. With La, Al and Y, mean shifts from the blank were 0.165 V off, where predicting no shift gives 0.166, though the three came out in the measured order. From the stack with no layer, which wasn't the check's zero, they were 0.05 V off. The measured values were interpolated or scaled from other doses, and the other elements and quantities are unchecked at this one. No measured shift was compared for Tm.", "limits": "There is no silicon channel, gate metal or fixed charge, and the layer was put at the interface by hand. The potentials have no explicit long-range electrostatics. PET-MAD's energies favour large dipoles more than r²SCAN's do, so it probably exaggerates differences between layers. The slab's free faces can set its gap. The melt's height is fixed by an assumed volume for each oxide, which the added thickness mostly repeats.", "note": "This is one small glass. Its step scatters from glass to glass by 0.6 to 1.2 V, depending on the layer, so only the mean of many is a prediction. A state's shares are as our DFT code divides it among the atoms, and another division would give other shares.", "caution": "Some of these results are doubtful; see the notes after them.", "zero_of_the_shifts": "The blank only adds HfO₂ to HfO₂, which should shift nothing, yet its vacuum step lies 0.21 ± 0.05 V from that of the stack with no layer, for an unknown cause. So the zero of these shifts is unsure by about that much, and those from the blank were mostly more negative than the measured ones. This layer's mean shift is negative from the blank and positive from the stack with no layer, so the calculation doesn't show which way it moves a threshold.", "threshold_shift_of_all_cells_V": {"mean": -0.012, "standard_error": 0.068, "cells": 128, "mean_from_the_stack_with_no_layer": 0.201}, "r2SCAN": {"vacuum_step_hafnia_less_silica_eV": -0.462, "slab_gap_eV": 4.088, "highest_filled_state_shares": {"O": 0.95, "Si": 0.0, "Hf": 0.05, "Tm": 0.0}, "lowest_empty_state_shares": {"O": 0.56, "Si": 0.05, "Hf": 0.15, "Tm": 0.24}, "threshold_shift_V": -0.935, "largest_force_left_eV_per_angstrom": 0.204, "dopants": {"Tm": {"effective_coordination_number": 5.0, "oxygen_bond_angstrom": 2.205, "share_of_its_oxygens_on_Si": 0.25, "share_of_its_oxygens_on_Hf": 0.88}}, "Si_O_Si_bridges": 44, "oxygens_on_one_Si": 8, "O_O_bonds": 0}, "structure_from_the_learned_potentials": {"cell_angstrom": [10.5, 10.5, 28.0], "elements": "O Si Si Si O O O Si O O O Si Si O Si O Si Si Si O Si O O Si O O O Si Si O O O O O Si O O Si O O Si O O O O Si O O Si O O O O Si O Si O O O Si Si O O Si O O O O O O O O O O O O O O O Hf O O O Hf O O O Hf O O Hf O Hf O O O O Hf O O O Hf O O Hf O O Hf Hf Hf O O O Hf O Hf O O O O O Hf Hf Hf Hf O O O Hf Hf O O Hf O O O Hf Hf Hf O Hf O O O O O O O O Tm Tm Tm Tm O", "tags": "0011110000011011100100011010011000111010011111001101010011111000110111101221211111121212122121112112222112212112212122121212211112221222112122211111111111", "positions_angstrom": [[3.377, 3.662, 5.997], [4.443, 4.417, 6.981], [7.265, 6.702, 9.183], [4.888, 2.303, 11.766], [7.718, 10.043, 11.616], [6.391, 1.664, 12.059], [4.053, 10.207, 8.446], [3.452, 9.07, 7.443], [10.32, 10.194, 5.811], [0.429, 7.787, 7.094], [9.6, 4.135, 7.309], [4.145, 8.506, 11.853], [4.85, 0.069, 9.792], [0.727, 4.237, 5.354], [1.845, 5.959, 13.887], [4.173, 1.188, 10.762], [8.899, 9.07, 10.872], [1.226, 7.245, 8.443], [0.24, 4.218, 8.427], [1.668, 7.545, 14.348], [5.361, 7.169, 6.926], [0.87, 9.965, 8.266], [9.397, 2.346, 5.32], [4.968, 6.078, 13.355], [0.801, 1.313, 10.033], [4.699, 8.564, 6.539], [6.884, 5.756, 10.45], [9.644, 3.925, 5.722], [10.428, 0.563, 8.941], [1.194, 5.919, 12.366], [9.296, 10.167, 9.689], [4.219, 6.012, 6.858], [7.773, 5.666, 7.953], [6.551, 6.678, 5.934], [1.358, 2.109, 11.313], [4.815, 3.696, 10.949], [10.021, 3.972, 9.828], [0.819, 9.331, 6.766], [1.454, 5.046, 15.135], [2.749, 7.837, 8.281], [1.814, 3.294, 6.2], [5.054, 7.247, 12.246], [1.939, 1.139, 12.454], [4.248, 2.346, 13.232], [6.032, 4.951, 12.909], [1.878, 6.682, 11.077], [6.019, 4.172, 6.589], [0.948, 5.666, 8.539], [7.318, 0.946, 10.883], [6.377, 0.624, 9.586], [9.992, 1.498, 7.688], [9.934, 8.859, 12.094], [1.41, 1.772, 5.79], [3.534, 4.164, 10.042], [2.364, 9.515, 6.315], [7.235, 5.285, 6.444], [2.665, 7.977, 11.627], [2.332, 3.222, 10.622], [0.876, 7.459, 10.035], [9.327, 3.314, 11.126], [7.316, 5.513, 12.002], [4.112, 3.984, 8.506], [5.928, 7.349, 8.453], [10.37, 1.303, 6.106], [8.241, 7.845, 9.911], [0.068, 2.817, 12.032], [1.483, 3.366, 7.798], [8.452, 2.051, 10.576], [4.897, 9.2, 10.639], [8.417, 4.317, 11.982], [2.995, 5.675, 10.383], [8.346, 4.826, 5.327], [3.386, 9.453, 17.008], [3.383, 5.332, 20.862], [10.382, 0.081, 20.859], [6.359, 4.003, 16.371], [6.882, 7.859, 20.672], [0.153, 6.718, 16.977], [8.604, 9.179, 18.389], [3.377, 8.043, 18.59], [5.14, 6.666, 18.944], [1.876, 10.198, 14.975], [0.046, 1.524, 16.944], [10.383, 3.858, 22.248], [10.368, 9.509, 16.567], [8.631, 2.564, 22.619], [3.183, 1.502, 16.843], [1.633, 1.194, 21.142], [1.375, 3.92, 18.328], [5.132, 7.816, 22.628], [3.383, 3.856, 22.245], [8.624, 6.765, 19.083], [5.134, 1.193, 21.142], [5.249, 9.209, 18.595], [1.792, 6.645, 18.995], [4.888, 0.121, 15.128], [3.381, 2.605, 20.659], [8.832, 0.31, 17.176], [3.643, 4.391, 17.514], [1.636, 5.004, 22.679], [3.383, 0.078, 20.856], [8.633, 6.45, 21.159], [1.632, 2.564, 22.613], [8.242, 1.681, 15.364], [1.732, 5.512, 17.144], [8.633, 10.261, 22.676], [10.384, 5.334, 20.867], [6.988, 7.973, 18.61], [10.382, 9.113, 22.255], [7.605, 7.073, 14.85], [6.889, 7.176, 16.786], [5.133, 2.563, 22.614], [10.375, 2.609, 20.661], [8.164, 3.7, 15.936], [5.133, 5.003, 22.678], [10.305, 7.922, 18.456], [10.374, 7.86, 20.673], [8.63, 7.818, 22.634], [1.53, 9.161, 18.613], [6.881, 2.607, 20.66], [3.33, 6.917, 16.782], [8.632, 1.197, 21.145], [4.978, 0.275, 17.32], [5.135, 6.445, 21.156], [6.884, 3.856, 22.247], [4.901, 1.555, 18.853], [1.63, 1.389, 18.982], [9.072, 3.89, 17.618], [1.566, 0.129, 17.182], [3.383, 9.112, 22.251], [6.885, 5.332, 20.864], [1.634, 10.259, 22.673], [10.289, 2.714, 18.575], [5.132, 10.259, 22.674], [1.63, 7.817, 22.626], [8.635, 5.005, 22.68], [3.254, 0.746, 13.896], [3.22, 2.73, 18.49], [6.883, 9.111, 22.254], [8.8, 1.291, 18.914], [1.633, 6.446, 21.156], [6.884, 0.079, 20.859], [3.38, 7.857, 20.671], [7.756, 6.821, 12.825], [6.878, 10.467, 16.699], [5.436, 6.819, 14.757], [3.963, 9.499, 13.133], [8.575, 5.421, 15.049], [3.45, 5.653, 13.628], [5.239, 5.638, 16.997], [0.06, 9.016, 14.177], [6.984, 0.235, 14.53], [3.495, 8.408, 15.177], [8.344, 8.977, 14.672]]}, "structure_after_r2SCAN": {"cell_angstrom": [10.5, 10.5, 28.0], "elements": "O Si Si Si O O O Si O O O Si Si O Si O Si Si Si O Si O O Si O O O Si Si O O O O O Si O O Si O O Si O O O O Si O O Si O O O O Si O Si O O O Si Si O O Si O O O O O O O O O O O O O O O Hf O O O Hf O O O Hf O O Hf O Hf O O O O Hf O O O Hf O O Hf O O Hf Hf Hf O O O Hf O Hf O O O O O Hf Hf Hf Hf O O O Hf Hf O O Hf O O O Hf Hf Hf O Hf O O O O O O O O Tm Tm Tm Tm O", "tags": "0011110000011011100100011010011000111010011111001101010011111000110111101221211111121212122121112112222112212112212122121212211112221222112122211111111111", "positions_angstrom": [[3.377, 3.662, 5.997], [4.443, 4.417, 6.981], [7.253, 6.688, 9.152], [4.879, 2.316, 11.731], [7.719, 10.061, 11.576], [6.391, 1.658, 11.997], [4.053, 10.207, 8.446], [3.452, 9.07, 7.443], [10.32, 10.194, 5.811], [0.429, 7.787, 7.094], [9.6, 4.135, 7.309], [4.174, 8.547, 11.809], [4.859, 0.099, 9.762], [0.727, 4.237, 5.354], [1.815, 5.81, 13.708], [4.176, 1.222, 10.706], [8.865, 9.065, 10.768], [1.226, 7.245, 8.443], [0.24, 4.218, 8.427], [1.542, 7.36, 14.196], [5.361, 7.169, 6.926], [0.87, 9.965, 8.266], [9.397, 2.346, 5.32], [5.004, 6.086, 13.188], [0.798, 1.267, 10.076], [4.699, 8.564, 6.539], [6.889, 5.674, 10.351], [9.644, 3.925, 5.722], [10.428, 0.563, 8.941], [1.211, 5.804, 12.185], [9.229, 10.178, 9.596], [4.219, 6.012, 6.858], [7.773, 5.666, 7.953], [6.551, 6.678, 5.934], [1.396, 2.087, 11.349], [4.82, 3.704, 10.909], [10.029, 3.966, 9.82], [0.819, 9.331, 6.766], [1.491, 4.774, 14.862], [2.749, 7.837, 8.281], [1.814, 3.294, 6.2], [5.064, 7.223, 12.057], [2.015, 1.204, 12.525], [4.257, 2.429, 13.182], [6.05, 4.929, 12.795], [1.925, 6.69, 11.006], [6.019, 4.172, 6.589], [0.948, 5.666, 8.539], [7.321, 0.96, 10.81], [6.385, 0.64, 9.521], [9.992, 1.498, 7.688], [9.952, 8.84, 11.911], [1.41, 1.772, 5.79], [3.528, 4.165, 10.027], [2.364, 9.515, 6.315], [7.235, 5.285, 6.444], [2.679, 7.985, 11.62], [2.313, 3.24, 10.609], [0.889, 7.483, 10.016], [9.354, 3.283, 11.104], [7.333, 5.467, 11.89], [4.112, 3.984, 8.506], [5.928, 7.349, 8.453], [10.37, 1.303, 6.106], [8.215, 7.844, 9.839], [0.068, 2.784, 12.031], [1.483, 3.366, 7.798], [8.474, 2.038, 10.53], [4.924, 9.226, 10.585], [8.417, 4.265, 11.946], [3.045, 5.704, 10.306], [8.346, 4.826, 5.327], [3.531, 9.352, 16.65], [3.473, 5.18, 20.477], [10.472, -0.071, 20.474], [6.496, 3.911, 15.947], [6.972, 7.708, 20.287], [0.22, 6.534, 16.651], [8.708, 9.053, 18.071], [3.495, 7.904, 18.23], [5.217, 6.525, 18.576], [1.938, 9.997, 14.726], [0.129, 1.353, 16.566], [10.473, 3.706, 21.863], [10.459, 9.323, 16.294], [8.721, 2.413, 22.234], [3.136, 1.442, 16.259], [1.722, 1.043, 20.757], [1.471, 3.765, 18.028], [5.222, 7.665, 22.242], [3.473, 3.705, 21.86], [8.723, 6.624, 18.71], [5.224, 1.042, 20.757], [5.362, 9.075, 18.262], [1.882, 6.494, 18.64], [5.099, 0.337, 14.871], [3.471, 2.454, 20.273], [8.914, 0.148, 16.82], [3.73, 4.211, 17.101], [1.726, 4.853, 22.294], [3.472, -0.073, 20.471], [8.722, 6.298, 20.774], [1.722, 2.412, 22.228], [8.351, 1.565, 14.994], [1.808, 5.361, 16.852], [8.723, 10.109, 22.291], [10.473, 5.182, 20.481], [7.102, 7.865, 18.269], [10.471, 8.962, 21.869], [7.729, 7.017, 14.629], [7.025, 6.982, 16.511], [5.222, 2.411, 22.229], [10.465, 2.458, 20.276], [8.297, 3.609, 15.508], [5.223, 4.852, 22.292], [10.391, 7.767, 18.103], [10.463, 7.709, 20.288], [8.72, 7.666, 22.249], [1.658, 8.991, 18.264], [6.971, 2.456, 20.274], [3.384, 6.764, 16.463], [8.722, 1.046, 20.759], [5.146, 0.118, 16.965], [5.225, 6.294, 20.77], [6.974, 3.705, 21.862], [4.945, 1.432, 18.414], [1.74, 1.227, 18.575], [9.206, 3.752, 17.192], [1.631, -0.056, 16.85], [3.472, 8.961, 21.866], [6.974, 5.181, 20.479], [1.724, 10.108, 22.288], [10.365, 2.557, 18.18], [5.221, 10.108, 22.289], [1.72, 7.666, 22.241], [8.724, 4.854, 22.295], [3.312, 0.95, 14.132], [3.277, 2.594, 18.095], [6.973, 8.96, 21.868], [8.871, 1.162, 18.528], [1.723, 6.295, 20.771], [6.973, -0.072, 20.474], [3.47, 7.706, 20.286], [7.764, 6.831, 12.596], [6.993, 10.256, 16.351], [5.522, 6.824, 14.556], [4.083, 9.502, 13.103], [8.719, 5.366, 14.683], [3.47, 5.737, 13.521], [5.326, 5.514, 16.631], [0.13, 8.973, 13.944], [7.092, 0.163, 14.112], [3.414, 8.231, 14.83], [8.46, 8.904, 14.444]]}, "notes_on_the_results": {"known_limit": "Where our DFT code holds a lanthanide's 4f shell in the core, it uses pslibrary's PAW files with an added f projector. That projector was set by agreement with VASP, so a repeat in VASP isn't wholly independent. "}, "run_times": ["melt and quench of 2 cells with the learned potential PET-MAD, 64 runs (154 atoms): 1,906 to 5,126 s each on 4 vCPUs (AMD EPYC, Intel Xeon).", "r²SCAN relaxation in our DFT code, 128 runs (154 atoms): 114 to 823 s each on 16 vCPUs (AMD EPYC, Intel Xeon).", "HSE06 single point in our DFT code, 4 runs (154 atoms): 477 to 564 s each on 16 vCPUs (AMD EPYC)."]}